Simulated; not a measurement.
{"formula": "CoInTaSe3", "space_group": "P2_1/m", "property": "plasma frequency and Fermi velocity", "method": {"name": "r²SCAN", "program": "The DFT code and BoltzTraP2 26.3.1", "known_error": "In our tests on 28 metals, its plasma frequencies missed the measured ones by 13% in the median and were mostly too high, most of all in the magnets Fe and FeSn, at 1.7 and 2.6 times the measured."}, "notes": ["BoltzTraP2 interpolated the bands from 544 irreducible k-points. The sums over the Fermi surface are at 300 K, without spin–orbit coupling. The plasma frequency is Drude's, unscreened. All electrons are taken to have one mean free path λ, which isn't calculated. Correlations that make electrons heavier are left out.", "These are the figures of the magnetic order that is given, and can change much with that order.", "The remaining notes are on the crystal's structure and ground state.", "Without a U, r²SCAN can turn an insulating sulfide or selenide with moments into a metal, as r²SCAN did GaV₄S₈ in our tests, though most such metals had no gap in HSE06 either.", "r²SCAN can give a metal moments that are too large, or that the real one lacks, and can choose the wrong order.", "r²SCAN puts the magnetic metals Cr, Fe and Co too low in energy beside many of their compounds, so this crystal's energy above the hull may be too high."], "caution": "Some of these results are doubtful; see the notes after them.", "values": {"plasma_frequency_eV": 1.09, "rms_fermi_velocity_1e5_m_per_s": 2.39, "resistivity_times_mean_free_path_1e-16_ohm_m2": 106, "lowest_plasma_frequency_eV": 0.63, "highest_plasma_frequency_eV": 1.56, "resistivity_times_mean_free_path_along_best_axis_1e-16_ohm_m2": 57.0, "resistivity_times_mean_free_path_along_worst_axis_1e-16_ohm_m2": 275, "spin_polarisation_of_current_percent": 7}, "structure": {"cell": {"a": 8.251, "b": 3.582, "c": 9.915, "beta": 111.68}, "sites": [["Co", "2e", 0.0268, 0.25, 0.1094], ["In", "2e", 0.4679, 0.25, 0.7904], ["Ta", "2e", 0.9652, 0.25, 0.6833], ["Se", "2e", 0.1808, 0.25, 0.9413], ["Se", "2e", 0.2653, 0.25, 0.3346], ["Se", "2e", 0.833, 0.25, 0.3856]], "relaxed_in": "r²SCAN", "starting_structure": "a calculated one from the Alexandria database"}, "ground_state": {"method": "r²SCAN", "program": "dft", "energy_above_hull_meV_per_atom": 113, "magnetic_order": "ferromagnetic", "kind_of_order_is_decided_in_this_method": false}, "notes_on_the_results": {"notes": ["The plasma frequency is 1.56 eV along b, 0.85 at 7° from c and 0.63 at 7° from the normal to the bc plane, with a root mean square of 1.09.", "The resistivity times λ is 57.0 × 10⁻¹⁶ Ω m² along b, 141 at 4° from c and 275 at 4° from the normal to the bc plane, with a harmonic mean of 106.", "The mean plasma frequency is 0.79 eV for the majority spin and 0.74 eV for the minority spin, which add in squares. In these sums the two spins have 0.06 and 0.12 states per eV and atom, with root-mean-square velocities of 3.06 and 1.99 × 10⁵ m/s. With one relaxation time, the current's spin polarisation is 7%, in favour of the majority spin.", "In this method it has few carriers, whose number rests on a slight overlap of the bands, so these figures are only rough.", "The remaining notes are on the crystal's structure and ground state.", "The magnetic order is undecided, since the lowest states are too close to rank with confidence."]}, "run_times": {"this_property": ["r²SCAN single point with band energies, 5 runs (12 atoms, 480 k-points, spin-polarised): from 41 s (bands at 215 k-points) to 3.1 min (bands at 320 k-points) on 16 vCPUs, summing to 10 min.", "BoltzTraP2, band interpolation and Boltzmann transport, 3 runs (12 atoms, 7 bands): from 3 s (78 irreducible k-points) to 3 s (544 irreducible k-points) on 4 vCPUs (AMD EPYC), summing to 9 s.", "Together these used 2.7 vCPU-hours."]}}